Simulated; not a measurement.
{"formula": "Ni3(PO4)2", "space_group": "P-1", "property": "electric field gradients and quadrupole couplings", "method": {"name": "r²SCAN+U (U = 2.4 eV on Ni)", "program": "our DFT code", "known_error": "In our tests on 74 crystals, none a known magnet or with a U, 83 quadrupole couplings lay typically 10% from the measured ones, but small ones can be far off, and in four salts with nearly degenerate d orbitals Fe's Mössbauer splittings were mostly 1.6 to 3 times too large."}, "notes": ["The gradients are for atoms at rest. Vzz is the tensor's principal value of largest size. A coupling is the size of eQVzz/h, for the isotope's tabulated quadrupole moment Q (Stone, IAEA, INDC(NDS)-0833, 2021). A site's number counts its element's sites in the structure's order.", "The gradients are those of the magnetic state, whose order, uneven filling of the orbitals or slight distortion can give a site a gradient or an asymmetry that the structure's symmetry forbids. Where it makes a site's atoms differ, the largest is given. An NQR line leaves out the hyperfine field of that order, which would split it.", "The remaining notes are on the crystal's structure and ground state.", "In our tests on oxides of divalent Mn or Ni, the gap in r²SCAN with a U was mostly too narrow, by up to 1.8 eV.", "r²SCAN+U can choose the wrong magnetic order, or give one to a crystal that really has none."], "caution": "Some of these results are doubtful; see the notes after them.", "values": {"sites": {"Ni1": {"Vzz_1e21_V_per_m2": 17.5, "asymmetry": 0.13, "isotope": "61Ni", "quadrupole_coupling_size_MHz": 68.4, "highest_NQR_line_MHz": 34.3}, "Ni2": {"Vzz_1e21_V_per_m2": -4.45, "asymmetry": 0.52, "isotope": "61Ni", "quadrupole_coupling_size_MHz": 17.4, "highest_NQR_line_MHz": 9.1}, "P": {"Vzz_1e21_V_per_m2": -1.8, "asymmetry": 0.25}, "O1": {"Vzz_1e21_V_per_m2": 8.06, "asymmetry": 0.74, "Vzz_axis": "at 13° to its shortest bond (to P)", "isotope": "17O", "quadrupole_coupling_size_MHz": 4.99, "highest_NQR_line_MHz": 1.38}, "O2": {"Vzz_1e21_V_per_m2": -9.98, "asymmetry": 0.93, "Vzz_axis": "at 90° to its shortest bond (to P)", "isotope": "17O", "quadrupole_coupling_size_MHz": 6.18, "highest_NQR_line_MHz": 1.65}, "O3": {"Vzz_1e21_V_per_m2": -8.86, "asymmetry": 0.89, "Vzz_axis": "at 88° to its shortest bond (to P)", "isotope": "17O", "quadrupole_coupling_size_MHz": 5.49, "highest_NQR_line_MHz": 1.48}, "O4": {"Vzz_1e21_V_per_m2": 8.87, "asymmetry": 0.66, "Vzz_axis": "towards a neighbouring P", "isotope": "17O", "quadrupole_coupling_size_MHz": 5.49, "highest_NQR_line_MHz": 1.54}}}, "structure": {"cell": {"a": 4.839, "b": 5.189, "c": 6.375, "alpha": 74.82, "beta": 87.43, "gamma": 66.96}, "sites": [["Ni", "1a", 0, 0, 0], ["Ni", "2i", 0.3044, 0.2408, 0.3002], ["P", "2i", 0.3551, 0.3723, 0.7772], ["O", "2i", 0.1379, 0.6881, 0.6902], ["O", "2i", 0.2487, 0.2268, -0.0093], ["O", "2i", 0.3274, 0.6365, 0.1786], ["O", "2i", 0.3839, 0.1847, 0.6186]], "relaxed_in": "r²SCAN+U (U = 2.4 eV on Ni)", "starting_structure": "a calculated one from the Open Quantum Materials Database"}, "ground_state": {"method": "r²SCAN+U", "program": "our DFT code", "energy_above_hull_meV_per_atom": 52, "magnetic_order": "antiferromagnetic"}, "notes_on_the_results": {"notes": ["By Löwdin's projections, O2's p orbital along the axis of Vzz holds 1.86 electrons, and the two across it 1.67 each on average; O3's p orbital along the axis of Vzz holds 1.86 electrons, and the two across it 1.67 each on average; O4's p orbital along the axis of Vzz holds 1.58 electrons, and the two across it 1.81 each on average. These counts move charge from anions to cations, so they compare only between sites with like neighbours, and to about 0.03 electron. In our tests such counts followed large changes of a gradient, but not always those of about 10%.", "The gradient at Ni1 and Ni2 is less sure than the known error says. In our repeats of gradients over 0.3 × 10²¹ V/m² that passed our other checks, our DFT code's and VASP's sizes differed by over a quarter at 17 of 48 sites of Ni and 12 of 44 of Ir, against 4% of all others.", "Where the asymmetry is near 1, Vzz's sign and axis say little.", "The remaining notes are on the crystal's structure and ground state.", "The crystal lies 52 meV per atom above another structure of this formula, a measured one (COD 9005770) in space group P2_1/c.", "The electrons with a U may settle in several states, and this is the lowest that a search found in this cell."]}, "run_times": {"this_property": ["Our DFT code, r²SCAN+U single point with electric field gradients (26 atoms, 147 k-points, spin-polarised): 59 s on 16 vCPUs (AMD EPYC).", "Our DFT code, r²SCAN+U single point (26 atoms, 147 k-points, spin-polarised): 94 s on 16 vCPUs (AMD EPYC).", "Together these used 41 vCPU-minutes."]}}